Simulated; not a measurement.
{"reaction": "AlEt3(SMe2) → AlEt3 + Me2S", "what": "Loss of SMe2 from (dimethyl sulfide)triethylaluminium as a neutral molecule, in the gas", "ligands": {"Et": "ethyl", "SMe2": "dimethyl sulfide"}, "about": "Each species is calculated as one uncharged molecule in vacuum, in its lowest form found, whatever its form in a real solid, liquid or vapour. Molecules are chosen to fill series, and some have never been made.", "series": ["Loss of L from AlEt3L as a neutral molecule, in the gas", "Loss of SMe2 from Al(SMe2)Z3 as a neutral molecule, in the gas"], "method": {"program": "The DFT code, in Gaussian basis sets, with all electrons and scalar relativity (X2C).", "structures": "Shapes, conformers and spins were searched with the learned potential OrbMol-v2. The lowest few of each spin were then relaxed in PBE0-D3(BJ), which also gave the harmonic vibrations. That used x2c-TZVPPall on C and H, and the energies' basis on other atoms.", "energies": "Single points on those structures, each with a search for lower electronic states, in x2c-TZVPPall (quadruple zeta from K on) with added diffuse functions, and with no counterpoise correction. Open shells are unrestricted, and so is a singlet where that lowers it. Each species has the spin that is lowest in ωB97M-V, which is the main method. ωB97M(2) is a double hybrid.", "CCSD(T)": "On restricted Hartree–Fock orbitals, in x2c-TZVPPall, plus MP2's change on going to x2c-QZVPPall with added diffuse functions. Hf to Hg instead have cc-pwCVTZ-PP and cc-pwCVQZ-PP, with core potentials. The valence is correlated, with any shells just under it, and the rest is frozen. It isn't extrapolated to a complete basis.", "thermal_terms": "An ideal gas at 1 bar, of rigid rotors with PBE0-D3(BJ)'s unscaled harmonic vibrations. The entropy of modes under about 100 cm⁻¹ is damped by Grimme's formula. Only one conformer counts, so entropies and free energies of floppy molecules are rough. All the methods share these terms, and the spin–orbit shift.", "charges_and_bond_orders": "Intrinsic charges and spin populations come from the DFT code's own form of intrinsic atomic orbitals, and bond orders are Wiberg–Mayer indices in similar orbitals.", "spin_orbit_coupling": "Only degenerate radicals' first-order lowering is counted, from their PBE0 orbitals, or for a free atom from the DFT code's built-in PBE atom."}, "check_against_measurements": "On 25 measured binding enthalpies of neutral ligands (mostly CO on transition metals, and amines and ethers on group 13), ωB97M-V is off by a mean of 13 kJ/mol (12%), and misses the marks that were set beforehand. Its changes between like molecules are 52% off, and 23 of the 27 clear ones have the right sign. The other methods' mean errors are PBE0-D3(BJ) 14% (a miss), r²SCAN-D4 17% (a miss), ωB97M(2) 27% (a miss), CCSD(T) 9.9% on 18. CCSD(T)'s leaves out 2 cases with a free Cu atom or opposed spins, withheld by a rule made after this check showed that such values can be far off.", "check_of_the_search": "Of 139 random reactions that were searched again, with 2.5 times the effort and other random starts, 0 of 263 species and 2 of 32 saddles came out over 4 kJ/mol lower. The largest fall in a barrier was 41 kJ/mol (13%). The reaction enthalpies moved by a mean of 0.1 kJ/mol (0.04%). That leaves out 1 whose repeat hadn't ended.", "products_less_reactants": {"enthalpy_at_298_K_kJ_per_mol": {"ωB97M-V": 73.8, "PBE0-D3(BJ)": 78.8, "r²SCAN-D4": 76.7, "ωB97M(2)": 72.7, "CCSD(T)": 74.8}, "agreement": "The 5 values agree on its sign. They span 6 kJ/mol, or 8% of ωB97M-V's.", "its_parts_kJ_per_mol": {"ωB97M-V electronic energy": 80.2, "spin–orbit shift": 0.0, "PBE0-D3(BJ) zero-point energy": -7.1, "heating to 298 K": 0.6}, "PBE0-D3(BJ)_entropy_at_298_K_J_per_mol_K": 168, "ωB97M-V_Gibbs_energy_at_1_bar_kJ_per_mol": {"298 K": 24, "500 K": -10, "700 K": -43}, "D3(BJ)_dispersion's_part_of_PBE0's_value_kJ_per_mol": 26.5}, "the_broken_bond_in_PBE0-D3(BJ)": {"ligand": "SMe2", "distances_Å": {"Al–S": 2.51}, "bond_order": 0.46, "relaxed_force_constant_N_per_m": 54, "ligand's_intrinsic_charge_e": 0.3, "ligand's_Bader_charge_e": 0.03, "electronic_energy_to_part_the_unrelaxed_fragments_kJ_per_mol": 105, "their_relaxation_afterwards_kJ_per_mol": {"the rest": -19, "the ligand": -1}}, "ceilings_on_the_rate": {"method": "A rough ceiling, as no path was searched: the equilibrium constant, times the rate at which the two products would rejoin if every collision of hard spheres 5 Å across did so, and at most kT/h. A barrier to rejoining, a change of spin or the need to line up makes the real rate lower, perhaps by powers of ten. It's the forward rate alone, in the high-pressure limit, so a small molecule at a reactor's pressure can be far slower, and a surface far faster. The rates aren't checked against measurements, and an error of 10 kJ/mol changes one 8-fold at 300 °C. The methods share their entropies, whose error can be tenfold too, and isn't in the spread.", "200 °C": {"log10_of_the_rate_per_s": {"ωB97M-V": 10.4, "PBE0-D3(BJ)": 9.9, "r²SCAN-D4": 10.1, "ωB97M(2)": 10.5, "CCSD(T)": 10.3}, "spread_across_methods_in_powers_of_ten": 0.7, "in_ωB97M-V": {"set_by": "the products' parting", "ΔH_kJ_per_mol": 71, "log10_of_the_prefactor_of_exp(−ΔH/RT)_per_s": 18.3}}, "300 °C": {"log10_of_the_rate_per_s": {"ωB97M-V": 11.8, "PBE0-D3(BJ)": 11.3, "r²SCAN-D4": 11.5, "ωB97M(2)": 11.9, "CCSD(T)": 11.7}, "spread_across_methods_in_powers_of_ten": 0.6, "in_ωB97M-V": {"set_by": "the products' parting", "ΔH_kJ_per_mol": 70, "log10_of_the_prefactor_of_exp(−ΔH/RT)_per_s": 18.1}}, "400 °C": {"log10_of_the_rate_per_s": {"ωB97M-V": 12.7, "PBE0-D3(BJ)": 12.3, "r²SCAN-D4": 12.5, "ωB97M(2)": 12.8, "CCSD(T)": 12.6}, "spread_across_methods_in_powers_of_ten": 0.5, "in_ωB97M-V": {"set_by": "the products' parting", "ΔH_kJ_per_mol": 68, "log10_of_the_prefactor_of_exp(−ΔH/RT)_per_s": 18.0}}}, "species": [{"species": "AlEt3(SMe2)", "name": "(dimethyl sulfide)triethylaluminium", "formula": "C8H21AlS", "spin": "singlet", "starts_relaxed": {"by the learned potential": 48, "by DFT, until clearly higher": 2}, "in_PBE0-D3(BJ)": {"bonds_to_the_centre": [{"ligand": "Et", "count": 3, "distances_Å": {"Al–C": 1.986}, "bond_order": 0.79, "relaxed_force_constant_N_per_m": 203, "ligand's_intrinsic_charge_e": -0.4}, {"ligand": "SMe2", "count": 1, "distances_Å": {"Al–S": 2.51}, "bond_order": 0.46, "relaxed_force_constant_N_per_m": 54, "ligand's_intrinsic_charge_e": 0.3}], "angles_degrees": {"C–Al–C": [116, 117, 118], "C–Al–S": [98, 99, 103]}, "centre's_charge_e": {"intrinsic": 0.92, "Bader": 2.3}, "dipole_moment_D": 3.9, "highest_filled_level_eV": -6.36, "orbital_gap_eV": 5.96, "zero_point_energy_kJ_per_mol": 712.4, "entropy_at_298_K_J_per_mol_K": 553, "strongest_harmonic_infrared_bands_[cm⁻¹,km/mol]": [[624, 106], [645, 167], [3012, 134], [3068, 236], [3093, 77]], "atoms_Å": "Al 0.000 0.000 0.000; C 2.195 -1.416 -1.431; C 1.903 -0.222 -0.523; H 3.253 -1.508 -1.695; H 1.899 -2.356 -0.958; H 1.638 -1.365 -2.373; H 2.282 0.701 -0.980; H 2.486 -0.324 0.403; C -2.543 -1.525 0.338; C -1.028 -1.617 0.518; H -3.077 -2.398 0.727; H -2.959 -0.648 0.843; H -2.816 -1.444 -0.720; H -0.648 -2.491 -0.023; H -0.804 -1.818 1.574; C 0.184 2.976 0.500; C -0.496 1.680 0.941; H -0.123 3.278 -0.507; H 1.271 2.870 0.471; H -0.040 3.823 1.157; H -0.241 1.488 1.993; H -1.585 1.813 0.953; C -2.326 1.452 -2.040; S -0.951 0.327 -2.300; C 0.233 1.417 -3.098; H -2.013 2.306 -1.441; H -2.721 1.777 -3.001; H -3.091 0.896 -1.501; H -0.168 1.754 -4.053; H 0.470 2.266 -2.459; H 1.135 0.832 -3.267"}}, {"species": "AlEt3", "name": "triethylaluminium", "formula": "C6H15Al", "spin": "singlet", "starts_relaxed": {"by the learned potential": 32, "by DFT, until clearly higher": 3}, "in_PBE0-D3(BJ)": {"bonds_to_the_centre": [{"ligand": "Et", "count": 3, "distances_Å": {"Al–C": 1.967}, "bond_order": 0.82, "relaxed_force_constant_N_per_m": 216, "ligand's_intrinsic_charge_e": -0.37}], "angles_degrees": {"C–Al–C": [120]}, "centre's_charge_e": {"intrinsic": 1.12, "Bader": 2.27}, "dipole_moment_D": 0.02, "highest_filled_level_eV": -6.91, "orbital_gap_eV": 6.44, "zero_point_energy_kJ_per_mol": 506.6, "entropy_at_298_K_J_per_mol_K": 437, "strongest_harmonic_infrared_bands_[cm⁻¹,km/mol]": [[652, 193], [3007, 70], [3030, 155], [3090, 109], [3102, 104]], "atoms_Å": "Al 0.000 0.000 0.000; C 2.726 -1.173 0.277; C 1.542 -1.016 -0.677; H 3.141 -0.205 0.565; H 2.434 -1.675 1.203; H 3.542 -1.755 -0.160; H 1.177 -2.004 -0.990; H 1.870 -0.548 -1.614; C -1.163 1.589 2.236; C 0.007 0.689 1.842; H -1.109 1.916 3.279; H -2.123 1.083 2.108; H -1.203 2.491 1.620; H 0.057 -0.178 2.516; H 0.959 1.208 2.010; C -1.438 -0.164 -2.606; C -1.563 0.302 -1.155; H -1.220 -1.233 -2.669; H -2.350 0.013 -3.183; H -0.625 0.350 -3.125; H -2.421 -0.189 -0.676; H -1.816 1.369 -1.119"}}, {"species": "Me2S", "name": "dimethyl sulfide", "formula": "C2H6S", "smiles": "CSC", "spin": "singlet"}], "run_times": ["search over shapes, conformers and spins, with the learned potential OrbMol-v2, 3 runs (9 to 31 atoms): 14 to 289 s each on 4 vCPUs (AMD EPYC).", "PBE0-D3(BJ) relaxations and vibrations, in the DFT code (31 atoms): 170 s on 16 vCPUs (AMD EPYC).", "single points in four functionals, with PBE0's charges and bond orders, in the DFT code (31 atoms): 106 s on 16 vCPUs (AMD EPYC).", "PBE0-D3(BJ) relaxations and vibrations, in the DFT code (22 atoms): 84 s on 8 vCPUs (AMD EPYC).", "single points in four functionals, with PBE0's charges and bond orders, in the DFT code (22 atoms): 69 s on 8 vCPUs (AMD EPYC).", "PBE0-D3(BJ) relaxations and vibrations, in the DFT code (9 atoms): 12 s on 4 vCPUs (AMD EPYC).", "single points in four functionals, with PBE0's charges and bond orders, in the DFT code (9 atoms): 29 s on 4 vCPUs (AMD EPYC).", "CCSD(T) in a triple-zeta basis, and MP2 in a quadruple-zeta one, in the DFT code (31 atoms): 38 s on one H200.", "CCSD(T) in a triple-zeta basis, and MP2 in a quadruple-zeta one, in the DFT code (22 atoms): 281 s on 16 vCPUs (AMD EPYC).", "CCSD(T) in a triple-zeta basis, and MP2 in a quadruple-zeta one, in the DFT code (9 atoms): 10 s on 8 vCPUs (AMD EPYC).", "PBE0-D3(BJ) single points of the two unrelaxed fragments, in the DFT code (22 atoms): 12 s on 8 vCPUs (AMD EPYC)."]}